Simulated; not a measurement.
{"formula": "C16H14N4O4", "space_group": "P2_1/c", "property": "Bader charges", "method": {"name": "r²SCAN+rVV10, with Bader's analysis of the density", "program": "our DFT code", "known_error": "In our tests on over 100 crystals, our DFT code's and VASP's mean charges of an element differed by 0.01 e in the median, and by about 0.3 e at most, in perchlorates, where our DFT code's match a calculation with all the electrons."}, "notes": ["Sites are numbered by element in the order of the structure's list, and are given only where an element's atoms differ by 0.05 e or more.", "A Bader charge is not an oxidation state: in a salt it's usually smaller, and in an alloy it also counts how the atoms share the space.", "Our own script averages the atoms' charges, and gives any maximum of the density on a bond between two like atoms of a non-metal or metalloid to those atoms.", "The remaining notes are on the crystal's structure and ground state.", "In a crystal of molecules, the gap in r²SCAN+rVV10 was typically 35 to 45% narrower than by G₀W₀ in our tests."], "structure": {"cell": {"a": 5.046, "b": 20.673, "c": 7.952, "beta": 118.86}, "sites": [["C", "4e", 0.0473, 0.2399, 0.4291], ["C", "4e", 0.068, 0.5201, 0.4538], ["C", "4e", 0.1252, 0.0044, 0.8102], ["C", "4e", 0.1472, 0.5845, 0.5081], ["C", "4e", 0.2108, 0.1872, 0.556], ["C", "4e", 0.2596, 0.5347, 0.2314], ["C", "4e", 0.2775, 0.6206, 0.4212], ["C", "4e", 0.3761, 0.1445, 0.4793], ["H", "4e", 0.0673, 0.0534, 0.7578], ["H", "4e", 0.0569, 0.158, 0.5845], ["H", "4e", 0.1113, 0.6075, 0.617], ["H", "4e", 0.3126, 0.5168, 0.1228], ["H", "4e", 0.3816, 0.2073, 0.6933], ["H", "4e", 0.3371, 0.6709, 0.459], ["H", "4e", 0.4688, 0.6381, 0.2036], ["O", "4e", 0.427, 0.1727, 0.3511], ["O", "4e", 0.4525, 0.0898, 0.5407], ["N", "4e", 0.0822, 0.7191, 0.6777], ["N", "4e", 0.3341, 0.5962, 0.2859]], "relaxed_in": "r²SCAN+rVV10", "starting_structure": "a measured one from the Crystallography Open Database"}, "values": {"mean_charges_e": {"C": 0.48, "H": 0.19, "O": -1.25, "N": -1.34}, "charges_of_unlike_sites_e": {"C1": 0.98, "C2": 0.0, "C3": 0.0, "C4": 0.0, "C5": 0.07, "C6": 0.53, "C7": 0.53, "C8": 1.77, "H1": 0.08, "H2": 0.12, "H3": 0.11, "H4": 0.14, "H5": 0.15, "H6": 0.09, "H7": 0.62}, "mean_basin_volumes_Å3": {"C": 9.2, "H": 5.3, "O": 17.7, "N": 17.7}}, "ground_state": {"method": "r²SCAN+rVV10", "program": "our DFT code", "energy_above_hull_meV_per_atom": 240, "magnetic_order": "none"}, "notes_on_the_results": {"notes": ["The remaining notes are on the crystal's structure and ground state.", "Its volume ends 11% smaller and its cell's c ends 6% shorter than in the measured structure from which it began. The calculation leaves out thermal and zero-point expansion."]}, "run_times": {"this_property": ["Our DFT code, r²SCAN+rVV10 single point with Bader charges (76 atoms, 72 k-points): 74 s on 16 vCPUs (Intel Xeon)."]}}